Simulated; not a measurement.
{"title": "On fluorinated wurtzite ZnO(10-10), with 11.9 F per nm², one Zn atom takes 2 CH₃COO in exchange for the surface's halide", "sort": "ligand exchange", "process": "A model of a step in thermal atomic layer etching. Materials and reagents are varied systematically, so this pair needn't be a known or workable etch.", "surface": "fluorinated wurtzite ZnO(10-10), with 11.9 F per nm². The reacting atom is one of the top Zn atoms, chosen for its bonds to F. It starts with 4 F and 1 O as neighbours, of which no F is terminal.", "notation": "Each energy is that of its equation's right side less the left, so it's negative where energy is released. What isn't in square brackets is a gas.", "series": [{"series": "On fluorides and fluorinated surfaces, a metal atom takes 2 CH₃COO in exchange for the surface's halide", "what_changes": "the surface", "here": "fluorinated wurtzite ZnO(10-10), with 11.9 F per nm²"}, {"series": "On fluorinated wurtzite ZnO(10-10), with 11.9 F per nm², one Zn atom takes 2 of an anionic ligand in exchange for the surface's halide", "what_changes": "the ligand", "here": "CH₃COO"}, {"series": "On fluorinated wurtzite ZnO(10-10), with 11.9 F per nm², one Zn atom takes one CH₃COO after another", "what_changes": "their number", "here": 2}, {"series": "On fluorides and fluorinated surfaces, a metal atom takes as many CH₃COO as its valence", "what_changes": "the surface", "here": "fluorinated wurtzite ZnO(10-10), with 11.9 F per nm²"}], "method": {"slab": "The slab was cut from the bulk crystal, with 4 bilayers, of which the lowest 2 are held. Some of the top layer's O were each exchanged for two F, at places that were sought with the learned potential PET-MAD and ranked in r²SCAN+rVV10. That layer is an oxyfluoride, with about a quarter of the F below the surface. Its back has the same ending, which is held too. For this record DFT relaxed all but the 72 held atoms of the slab's 144 (Zn₆₄O₄₈F₃₂), in a periodic cell of 12.23 by 12.23 Å at 116° (1.34 nm²) that is 32.5 Å high.", "dft": "Plane-wave PAW DFT in our DFT code, with a cutoff of 570 eV (around which the plane waves fade out), the Γ point alone, Gaussian smearing of 0.02 eV and a dipole correction. Each gas is one molecule in a box, at the same cutoff. Structures were converged on r²SCAN+rVV10's own forces, to 0.03 eV/Å unless a doubt says otherwise, by our optimiser, in which a learned potential only chooses the next point. Each energy is then a single point with a search for lower electronic states, magnetic ones included. The values in HSE06-D3(BJ), rev-vdW-DF2, RPBE and ωB97M-V are such single points on r²SCAN+rVV10's structures, and not those methods' own minima or saddles. RPBE has no dispersion term, so can put a state that dispersion binds, as it does a large adsorbed molecule, far too high.", "search": "Each changed surface was searched with the potential PET-MAD-S 1.6, learned from r²SCAN without spin, with D3(BJ) added, in 144 to 624 relaxations from random starts, short hot dynamics, ligands placed anew and hops of anions. Only forms in which every ligand is whole and bonded to the reacting atom, and no other metal atom has moved by over 1.6 Å, were counted. Those counts include a deeper search, from new starts and with more moves of anions, for the surface with 2 CH₃COO on its Zn atom and 2 F fewer and the surface without its Zn atom and 2 F. The vacancy was also searched without the limit on moves, which gained 0.1 eV at most. More starts were then made from these states' forms and their relatives' (with other ligands, or more or fewer, on this slab or a like one), and most were first relaxed and ranked with a second learned potential. Such a start led DFT to the given form of [the surface with 1 CH₃COO on its Zn atom and 1 F fewer]. This record's counts and times leave out that ranking, and the starts that weren't kept. Molecules' shapes and spins were searched with the learned potential OrbMol-v2. DFT relaxed the lowest one or few of each, and its own lowest is given. A lower form may exist."}, "known_errors": ["This sort missed our check against the temperatures at which chlorosilanes and TiCl₄ begin to etch fluoride powders, which tests only an order. Over 17 cases, the energy of an atom's whole removal from one flat face in r²SCAN+rVV10 put 28 of 38 like pairs (74%) in the measured order, where the mark was 75% and chance gives 50%. Those cases rest on seven slabs, and no other ligand or sort of surface was tested.", "A search with twice the effort and another seed led DFT to a form of one of the changed surfaces over 0.1 eV lower in 11 of 46 repeated cases (by up to 1.33 eV). Those repeats were made without any deeper search. On halides, slabs with 1.5 to 2.1 times the atoms changed 12 cases' energies by 0.076 eV on average (2.1% of their mean size), and by at most 0.22. VASP, on the same structures and where it found the same total moments, changed 26 cases' energies by 0.035 eV on average (1.3% of their mean size), and by at most 0.18. A finer k-mesh changed 24 cases' energies by 0.007 eV on average (0.2% of their mean size), and by at most 0.08.", "With two or more ligands on the atom, one search alone can miss a far lower form. ", "Molecules and crystals passed our check of the changes between like cases, against measured or tabulated enthalpies, which include the vibrations that these energies lack. r²SCAN+rVV10's mean errors, with their shares of the enthalpies' mean size, were 0.17 eV (5%) for 19 sublimations of halides, 0.10 eV (9%) for 13 gaseous dimers and adducts, 0.31 eV (33%) for 9 gas reactions that each exchange two to four F for Cl (half of it from InF₃ alone) and 0.33 eV (35%) for 4 reactions that form gaseous acetylacetonates. In the first two groups its values mostly lie above the enthalpies. On r²SCAN+rVV10's structures the four shares were 4, 8, 50 and 52% in HSE06-D3(BJ); 11, 10, 39 and 46% in rev-vdW-DF2; 43, 42, 41 and 53% in RPBE; 4, 5, 35 and 24% in ωB97M-V.", "Energies are electronic ones, extrapolated to no smearing, with no zero-point, thermal or entropy terms and no spin–orbit coupling. They hold for this slab and coverage, and the slab's size wasn't varied for this case.", "These are differences between minima. No barrier was calculated, nor any decomposition of the ligands, and each gas is the one written molecule, though some would condense or form larger ones."], "values": [{"quantity": "energy to take up the last ligand from its acid", "definition": "[the surface with 1 CH₃COO on its Zn atom and 1 F fewer] + CH₃COOH → [the surface with 2 CH₃COO on its Zn atom and 2 F fewer] + HF", "eV": {"r²SCAN+rVV10": -0.57, "HSE06-D3(BJ)": -0.56, "rev-vdW-DF2": -0.46, "RPBE": 0.16, "ωB97M-V": -0.58}, "agreement": "The 4 methods with dispersion agree on the sign, and span 0.12 eV, or 21% of r²SCAN+rVV10's value. RPBE, without dispersion, has the opposite sign to r²SCAN+rVV10."}, {"quantity": "energy for the atom to leave with its ligands", "definition": "[the surface with 2 CH₃COO on its Zn atom and 2 F fewer] → [the surface without its Zn atom and 2 F] + Zn(CH₃COO)₂", "eV": {"r²SCAN+rVV10": 3.58, "HSE06-D3(BJ)": 3.33, "rev-vdW-DF2": 2.9, "RPBE": 1.09, "ωB97M-V": 3.54}, "agreement": "The 4 methods with dispersion agree on the sign, and span 0.68 eV, or 19% of r²SCAN+rVV10's value. RPBE, without dispersion, has the same sign as r²SCAN+rVV10."}, {"quantity": "energy for the atom to leave as its plain halide", "definition": "[the starting surface] → [the surface without its Zn atom and 2 F] + ZnF₂", "eV": {"r²SCAN+rVV10": 2.76, "HSE06-D3(BJ)": 2.6, "rev-vdW-DF2": 2.21, "RPBE": 1.41, "ωB97M-V": 2.68}, "agreement": "The 4 methods with dispersion agree on the sign, and span 0.55 eV, or 20% of r²SCAN+rVV10's value. RPBE, without dispersion, has the same sign as r²SCAN+rVV10."}, {"quantity": "energy of the whole removal from this site", "definition": "[the starting surface] + 2 CH₃COOH → [the surface without its Zn atom and 2 F] + Zn(CH₃COO)₂ + 2 HF", "eV": {"r²SCAN+rVV10": 2.2, "HSE06-D3(BJ)": 2.04, "rev-vdW-DF2": 1.83, "RPBE": 1.22, "ωB97M-V": 2.12}, "agreement": "The 4 methods with dispersion agree on the sign, and span 0.37 eV, or 17% of r²SCAN+rVV10's value. RPBE, without dispersion, has the same sign as r²SCAN+rVV10."}], "notes": ["With 1 CH₃COO, 1 of the surface's own O has changed site. That state's energy includes this, on which the methods can differ much.", "With 1 CH₃COO, the Zn atom has moved 4.7 Å from its site, and is already partly removed.", "With 2 CH₃COO, 1 of the surface's own O has changed site. That state's energy includes this, on which the methods can differ much.", "With 2 CH₃COO, the Zn atom has moved 4.7 Å from its site, and is already partly removed.", "Around the vacancy, 1 of the surface's own O has changed site. That state's energy includes this, on which the methods can differ much."], "states": {"about": "All of these are r²SCAN+rVV10's, unless a key names another method. An atom's number is its place in the cell, and a bonded neighbour is any atom within about 1.3 times the sum of the covalent radii. A slab's gap and edges are those of the whole thin slab at its k-points, surface states and underside included, so they aren't the material's own. Where a molecule has no bound empty level, its LUMO is a state of its box. The dipole is the whole cell's, and is positive where its positive end is on top. Numbers differ from state to state. Positions are those of the reacting atom, its ligands and their bonded neighbours, or of the atoms around a vacancy, with the vacuum along +z.", "each": [{"state": "the starting surface", "formula": "Zn₆₄O₄₈F₃₂", "bonded_neighbours_Å": {"Zn131": "F139 1.92, F144 1.94, F122 2.08, F107 2.23, O117 2.01"}, "bonds_that_tie_it_to_the_surface_Å": {"Zn131": [1.92, 1.94, 2.01, 2.08, 2.23]}, "bader_charges_e": {"Zn131": 1.46}, "gap_eV": {"r²SCAN+rVV10": 1.79, "HSE06-D3(BJ)": 3.08}, "band_edges_from_the_vacuum_eV": {"r²SCAN+rVV10": {"highest_filled": -7.93, "lowest_empty": -6.14}, "HSE06-D3(BJ)": {"highest_filled": -8.88, "lowest_empty": -5.8}}, "dipole_e_Å": -0.04, "positions_Å": "F107 -1.09 4.79 15.83; O117 0.61 7.13 16.27; F122 1.87 4.48 16.88; Zn131 0.19 5.58 17.47; F139 -0.90 4.21 18.26; F144 0.99 6.71 18.82"}, {"state": "the surface with 1 CH₃COO on its Zn atom and 1 F fewer", "formula": "Zn₆₄C₂H₃O₅₀F₃₁", "other_starts_relaxed_by_dft_lie_higher_by_eV": [0.37, 0.45, 0.49, 0.5], "bonded_neighbours_Å": {"Zn131": "F138 1.91, F143 1.96, O147 1.92, O126 1.98"}, "bonds_that_tie_it_to_the_surface_Å": {"Zn131": [1.91, 1.96, 1.98]}, "ligands'_bonds_to_metal_atoms_Å": ["CH₃COO: O144–Zn129 2.12, O144–Zn134 2.12, O147–Zn131 1.92"], "rise_from_its_starting_place_Å": 1.37, "bader_charges_e": {"Zn131": 1.43, "O144": -1.28, "O147": -1.23, "sum over the ligands": -0.65}, "gap_eV": {"r²SCAN+rVV10": 1.7, "HSE06-D3(BJ)": 2.97}, "dipole_e_Å": 0.81}, {"state": "the surface with 2 CH₃COO on its Zn atom and 2 F fewer", "formula": "Zn₆₄C₄H₆O₅₂F₃₀", "other_starts_relaxed_by_dft_lie_higher_by_eV": [0.17, 0.31, 0.67, 0.68, 0.79, 0.79], "bonded_neighbours_Å": {"Zn131": "O153 1.95, O146 1.96, O126 1.99, F138 1.96"}, "bonds_that_tie_it_to_the_surface_Å": {"Zn131": [1.96, 1.99]}, "ligands'_bonds_to_metal_atoms_Å": ["CH₃COO: O143–Zn129 2.05, O143–Zn134 2.16, O146–Zn131 1.96", "CH₃COO: O150–Zn130 2.00, O153–Zn131 1.95"], "rise_from_its_starting_place_Å": 1.59, "bader_charges_e": {"Zn131": 1.4, "O143": -1.28, "O146": -1.24, "O150": -1.29, "O153": -1.22, "sum over the ligands": -1.33}, "gap_eV": {"r²SCAN+rVV10": 1.71, "HSE06-D3(BJ)": 2.97}, "band_edges_from_the_vacuum_eV": {"r²SCAN+rVV10": {"highest_filled": -6.69, "lowest_empty": -4.98}, "HSE06-D3(BJ)": {"highest_filled": -7.58, "lowest_empty": -4.61}}, "dipole_e_Å": 0.82, "positions_Å": "O126 -0.79 10.06 17.15; Zn129 -4.26 8.34 17.35; Zn130 3.53 11.16 17.28; Zn131 -0.25 9.93 19.06; Zn134 -2.56 10.96 17.34; F138 0.90 8.38 18.73; O143 -3.34 9.52 18.75; C144 -2.87 9.11 19.88; C145 -3.82 8.42 20.81; O146 -1.68 9.27 20.21; H147 -4.25 7.55 20.32; H148 -4.65 9.10 21.03; H149 -3.31 8.13 21.73; O150 1.90 11.16 18.46; C151 1.49 11.82 19.48; C152 2.23 13.02 19.97; O153 0.44 11.44 20.06; H154 2.42 13.71 19.14; H155 3.20 12.71 20.34; H156 1.66 13.53 20.74"}, {"state": "CH₃COOH", "formula": "C₂H₄O₂", "bonded_neighbours_Å": {"H1": "O2 0.97"}, "bader_charges_e": {"H1": 0.59, "O5": -1.23}}, {"state": "HF", "formula": "HF", "bonded_neighbours_Å": {"H1": "F2 0.92"}, "bader_charges_e": {"H1": 0.72, "F2": -0.72}}, {"state": "the surface without its Zn atom and 2 F", "formula": "Zn₆₃O₄₈F₃₀", "other_starts_relaxed_by_dft_lie_higher_by_eV": [0.12, 0.54, 0.57], "bonded_neighbours_Å": {"F141": "Zn113 2.04, Zn101 2.05, Zn132 2.16", "F122": "Zn110 1.92, Zn115 1.98", "Zn113": "O126 1.84, O97 1.94, F124 1.99, F141 2.04", "Zn112": "O127 1.84, O95 1.94, F124 1.99, F106 2.04", "Zn101": "O99 1.93, O79 1.94, O76 1.96, F141 2.05", "Zn135": "O128 1.86, O120 1.96, F139 1.93, F106 2.23", "Zn91": "O78 1.94, O96 1.94, O76 1.95, F106 2.04", "O117": "Zn90 1.93, Zn109 1.94, Zn132 1.97, Zn130 2.05"}, "gap_eV": {"r²SCAN+rVV10": 1.8, "HSE06-D3(BJ)": 3.09}, "dipole_e_Å": 0.03, "positions_Å": "Zn91 -0.54 4.08 14.19; Zn101 1.22 6.85 14.25; Zn112 -2.98 5.39 16.13; Zn113 -1.09 8.41 16.19; O117 2.30 10.07 16.04; F122 2.46 4.15 17.10; Zn135 -1.55 2.36 17.23; F141 0.70 7.43 16.14"}, {"state": "Zn(CH₃COO)₂", "formula": "ZnC₄H₆O₄", "bonded_neighbours_Å": {"Zn1": "O9 2.00, O5 2.01, O2 2.01, O12 2.01, C10 2.33, C3 2.33"}, "bader_charges_e": {"Zn1": 1.33, "O2": -1.23, "O5": -1.23, "O9": -1.23, "O12": -1.23}, "homo_lumo_gap_eV": {"r²SCAN+rVV10": 6.02, "HSE06-D3(BJ)": 7.12}, "positions_Å": "Zn1 9.52 10.02 9.02; O2 9.93 8.07 8.81; C3 10.81 8.40 7.95; C4 11.61 7.36 7.24; O5 10.98 9.64 7.69; H6 11.10 7.13 6.30; H7 11.67 6.45 7.83; H8 12.60 7.74 7.00; O9 7.85 11.13 8.99; C10 8.24 11.64 10.09; C11 7.41 12.68 10.76; O12 9.34 11.26 10.59; H13 7.85 12.99 11.70; H14 6.41 12.29 10.92; H15 7.31 13.54 10.09"}, {"state": "ZnF₂", "formula": "ZnF₂", "bonded_neighbours_Å": {"Zn1": "F3 1.71, F2 1.71"}, "bader_charges_e": {"Zn1": 1.36, "F3": -0.68}}]}, "run_times": ["r²SCAN+rVV10 relaxation in our DFT code, with the learned potential PET-MAD choosing the steps, 20 runs (141 to 156 atoms): 41 to 280 s each on 16 vCPUs (AMD EPYC, AMD EPYC 9755, Intel Xeon, Intel Xeon 6975P-C).", "r²SCAN+rVV10 single point in our DFT code, with a search for lower electronic states, 20 runs (141 to 156 atoms): 67 to 356 s each on 16 vCPUs (AMD EPYC, AMD EPYC 9755, Intel Xeon, Intel Xeon 6975P-C).", "search for low forms with the learned potential PET-MAD and D3(BJ), 8 runs (141 to 156 atoms): 1,635 to 4,819 s each on 16 vCPUs (AMD EPYC, Intel Xeon).", "search for low forms with the learned potential PET-MAD and D3(BJ) (144 atoms): 1,918 s on 32 vCPUs (AMD EPYC).", "rev-vdW-DF2 single point in our DFT code, with a search for lower electronic states, 5 runs (141 to 156 atoms): 48 to 166 s each on 16 vCPUs (AMD EPYC, AMD EPYC 9755, Intel Xeon, Intel Xeon 6975P-C).", "RPBE single point in our DFT code, with a search for lower electronic states, 5 runs (141 to 156 atoms): 33 to 189 s each on 16 vCPUs (AMD EPYC, AMD EPYC 9755, AMD EPYC 9R45, Intel Xeon).", "HSE06-D3(BJ) single point in our DFT code, with a search for lower electronic states (144 atoms): 15 s on one H200.", "ωB97M-V single point in our DFT code, with a search for lower electronic states (144 atoms): 29 s on one H200.", "HSE06-D3(BJ) single point in our DFT code, with a search for lower electronic states, 2 runs (150 to 156 atoms): 20 s each on one H100.", "ωB97M-V single point in our DFT code, with a search for lower electronic states, 2 runs (150 to 156 atoms): 37 to 47 s each on one H100.", "search for a molecule's low forms with the learned potential OrbMol-v2, 4 runs (2 to 15 atoms): 10 to 35 s each on 8 vCPUs (AMD EPYC, Intel Xeon).", "r²SCAN+rVV10 relaxation of a molecule in our DFT code, with the learned potential OrbMol-v2 choosing the steps, 4 runs (2 to 15 atoms): 12 to 33 s each on 16 vCPUs (AMD EPYC).", "r²SCAN+rVV10 single point of a molecule in our DFT code, with a search for lower electronic states, 3 runs (2 to 8 atoms): 30 to 40 s each on 8 vCPUs (AMD EPYC).", "rev-vdW-DF2 single point of a molecule in our DFT code, with a search for lower electronic states, 3 runs (2 to 8 atoms): 16 to 25 s each on 8 vCPUs (AMD EPYC).", "RPBE single point of a molecule in our DFT code, with a search for lower electronic states, 3 runs (2 to 8 atoms): 9 to 12 s each on 8 vCPUs (AMD EPYC).", "HSE06-D3(BJ) single point of a molecule in our DFT code, with a search for lower electronic states, 3 runs (2 to 8 atoms): 19 to 28 s each on 8 vCPUs (AMD EPYC).", "ωB97M-V single point of a molecule in our DFT code, with a search for lower electronic states, 3 runs (2 to 8 atoms): 60 to 117 s each on 8 vCPUs (AMD EPYC).", "HSE06-D3(BJ) single point in our DFT code, with a search for lower electronic states, 2 runs (141 atoms): 345 to 509 s each on 16 vCPUs (AMD EPYC, Intel Xeon).", "ωB97M-V single point in our DFT code, with a search for lower electronic states, 2 runs (141 atoms): 937 to 1,202 s each on 16 vCPUs (AMD EPYC).", "r²SCAN+rVV10 single point of a molecule in our DFT code, with a search for lower electronic states (15 atoms): 60 s on 16 vCPUs (AMD EPYC).", "rev-vdW-DF2 single point of a molecule in our DFT code, with a search for lower electronic states (15 atoms): 30 s on 16 vCPUs (AMD EPYC).", "RPBE single point of a molecule in our DFT code, with a search for lower electronic states (15 atoms): 21 s on 16 vCPUs (AMD EPYC).", "HSE06-D3(BJ) single point of a molecule in our DFT code, with a search for lower electronic states (15 atoms): 11 s on one H200.", "ωB97M-V single point of a molecule in our DFT code, with a search for lower electronic states (15 atoms): 20 s on one H200."]}